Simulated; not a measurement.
{"material": "amorphous Al₀.₈Zn₀.₂O₁.₄ on 4H-SiC", "family": "amorphous insulators on GaN and silicon carbide", "design": {"channel": "4H-SiC", "host": "Al", "guest": "Zn", "share": 0.2, "nitrogen": 0}, "what": "band alignment of amorphous Al₀.₈Zn₀.₂O₁.₄ on 4H-SiC(0001)", "method": "The line-up is the mean of 10 stacks in r²SCAN, and the insulator's edges are the median of 6 vibrating cells in dielectric-dependent PBE0. All were quenched with the learned potential PET-MAD. The channel's edges are HSE06's, with spin–orbit coupling. The code is our DFT code, but for the channel's lattice and spin–orbit shift and the permittivity, which are VASP's. The interfaces are abrupt, with no interlayer. A stack has a gap if r²SCAN gives it over 0.3 eV at its one k-point. The others are averaged in, and the barriers are unsound if they are the majority. VASP is version 6.6.1, in our patched build r9 for the channel, and our patched build r10 for the permittivity. Stacks and cells of the glass are tested by their structures, with limits of our own, and those that fail are left out of the means. A stack fails if no chain of bonds leads through its insulator, if it holds a molecule of N₂, or if it partly crystallised. A cell of the glass fails for either of the last two reasons, and also counts as partly crystallised if neighbouring cations' bond-order vectors q₆ overlap by over 0.5 on average. One with a bond between two anions is also run in r²SCAN on 2×2×2 k-points, and fails unless it has a gap of at least 0.5 eV there. Any that fail several tests are counted under only one. The method's own check against measurements was made without these tests. PET-MAD gives forces in two ways, as the gradient of its energy and by a quicker direct prediction, which needn't agree with it. The glass alone was quenched with the gradient. The stacks, and the glasses in the method's own check against measurements, were quenched with the direct forces. On average, the middles of the stacks' films are 86% as dense as the glass. The optical permittivity is from r²SCAN in VASP.", "check_against_measurements": {"summary": "Barriers for holes were compared with 18 photoemission values from three groups, mostly of simple oxides on GaN. A change of insulator within one group's values was 0.63 eV off, against 1.03 eV for predicting no change, but among the metal oxides alone it was hardly better than predicting no change. Barriers for electrons failed the same check (1.6 eV off, no better than no change), and oxynitrides, the interface's own dipole and the other properties are unchecked.", "properties": {"barrier for holes": {"bar": "missed, with an error in a change of 0.63 eV, where 0.5 was allowed and predicting no change gives 1.03", "least_change_taken_as_resolved": "0.65 eV"}}, "failed": {"barrier for electrons": "an error in a change of 1.63 eV, against a bar of 0.50 and 1.60 for predicting no change"}}, "known_limit": "Against 12 measured cases on GaN and SiC, ten of this method's conduction edges were within about 0.8 eV, as often high as low. MgO's was about 3 eV too low, and that of an oxide of Al and Ti 1.5 eV too high. So a change in the barrier for electrons between insulators was no better than predicting none.", "caveats": ["By our own rule, a cell is partly crystallised if its cations' strongest Bragg peak is over half a perfect crystal's. Glassy ones have 0.15 to 0.4 of it, and some lie between.", "The hybrid's gaps of these glasses can miss those of real films by about 2 eV either way. Silica's is 9.9 eV against a measured 8.9 (Afanas'ev and Stesmans, 2000), and MgO's barriers on GaN are 2.3 eV for holes and 0.1 for electrons, against a measured 1.2 and 2.8 (Supardan and colleagues, 2019)."], "against_photoemission": "This very pair wasn't compared. In the check's Al₂O₃ on 4H-SiC, the insulator's conduction edge over the channel's valence edge is 0.82 eV below one group's measured value, and the barrier for holes is 0.71 eV above one group's measured value. This design may miss by another amount.", "percent_of_stacks_with_a_gap": 100.0, "channel_gap_ev": 3.137, "values": {"electron_barrier_ev": 0.283, "hole_barrier_ev": 2.974, "insulator_gap_ev": 6.394, "density_g_cm3": 3.286, "optical_permittivity": 2.785}, "standard_errors_of_sampling": {"electron_barrier_ev": 0.116, "hole_barrier_ev": 0.119, "insulator_gap_ev": 0.034, "density_g_cm3": 0.033, "optical_permittivity": 0.015}, "tests_of_the_structures": {"stacks": {"calculated": 10, "passed": 10}, "cells_of_the_glass": {"calculated": 6, "passed": 6}}, "definitions": "The barrier for holes is the channel's valence edge less the insulator's, and that for electrons is the insulator's conduction edge less the channel's. By our own rule, the glass's valence edge passes over one filled level for every 20 anions, which in oxides usually puts it 0.2 to 0.7 eV under the highest, and with nitrogen can put it further. Its conduction edge passes over up to as many empty levels that are spread over fewer than ten atoms.", "run_times": ["r²SCAN and HSE06 on the channel's crystal in our DFT code (8 atoms): 8 s on 16 vCPUs (Intel Xeon).", "melt and quench of the insulator on the channel with PET-MAD, 10 runs (300 atoms): 749 to 1,697 s each on 16 vCPUs (AMD EPYC, Intel Xeon).", "r²SCAN relaxation of the stack in our DFT code, 10 runs (396 atoms): 155 to 373 s each on 16 vCPUs (AMD EPYC, Intel Xeon).", "melt, quench and vibrations of the glass with PET-MAD, on its energy's gradient, 6 runs (132 atoms): 2,473 to 5,121 s each on 4 vCPUs (AMD EPYC, Intel Xeon).", "r²SCAN relaxation of the glass in our DFT code, 6 runs (132 atoms): 145 to 935 s each on 16 vCPUs (AMD EPYC, Intel Xeon).", "levels of the glass in our DFT code, once with HSE06 and twice with dielectric-dependent PBE0, 6 runs (132 atoms): 199 to 347 s each on 16 vCPUs (AMD EPYC, Intel Xeon)."]}